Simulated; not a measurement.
{"formula": "Rb3La2CeTe6", "space_group": "C2/m", "property": "effective masses", "method": {"name": "r²SCAN+rVV10 without spin–orbit coupling or phonons, as the bare bands' conductivity masses, averaged over each edge's carriers at 300 K", "program": "The DFT code and BoltzTraP2 26.3.1"}, "notes": ["A carrier's mass is the harmonic mean over directions.", "The distance to the next band is the least at one k-point, among the states within 0.1 eV of the edge.", "A density-of-states mass is that of one band with both spins which would hold as many carriers.", "Spin–orbit coupling on its heavy atoms can change the masses markedly.", "The moments are held in their order, which a real crystal may have lost at 300 K. Another order, even of nearly the same energy, can halve or double a heavy mass.", "Values are capped at 50 mₑ. A heavier mass is only rough, and the interpolation's noise can make it far too light.", "Coordinates of k are in the reciprocal axes of the conventional cell.", "The remaining notes are on the crystal's structure and ground state.", "r²SCAN leaves the 4f electron of trivalent Ce at the Fermi level, which can make an insulator a metal. A partly filled 4f shell has several states in r²SCAN, and a calculation can end in one that is up to 0.1 eV per atom above the lowest.", "r²SCAN+rVV10 can choose the wrong magnetic order, or give one to a crystal that really has none."], "caution": "Some of these results are doubtful; see the notes after them.", "structure": {"cell": {"a": 8.138, "b": 14.096, "c": 8.84, "beta": 107.87}, "sites": [["Rb", "2a", 0, 0, 0], ["Rb", "4g", 0, 0.3328, 0], ["La", "4h", 0, 0.1666, 0.5], ["Ce", "2d", 0, 0.5, 0.5], ["Te", "4i", 0.2388, 0, 0.7095], ["Te", "8j", 0.2353, 0.3345, 0.7093]], "relaxed_in": "r²SCAN+rVV10", "starting_structure": "a calculated one from the Alexandria database"}, "values": {"electron_mass_mₑ": 20, "electron_masses_by_direction_mₑ": {"along a": 14, "along b": 14, "normal to the ab plane": "over 50"}, "electron_density_of_states_mass_mₑ": 13, "effective_density_of_conduction_states_at_300_K_per_cm3": 1.2e+21, "conduction_bottom_at": "zone-boundary point k = (0, 1, 0.5)", "distance_to_the_next_conduction_band_of_its_spin_eV": 0.0, "distance_to_the_conduction_bottom_of_the_other_spin_eV": 0.13, "hole_mass_mₑ": "over 50", "hole_masses_by_direction_mₑ": {"at 19° from a": "over 50", "along b": "over 50", "at 19° from the normal to the ab plane": "over 50"}, "hole_density_of_states_mass_mₑ": 18, "effective_density_of_valence_states_at_300_K_per_cm3": 1.9e+21, "valence_top_at": "zone-boundary point k = (0, 1, 0)", "distance_to_the_next_valence_band_of_its_spin_eV": 0.82, "distance_to_the_valence_top_of_the_other_spin_eV": 0.79}, "ground_state": {"method": "r²SCAN+rVV10", "program": "dft", "energy_above_hull_meV_per_atom": 0, "magnetic_order": "ferromagnetic", "kind_of_order_is_decided_in_this_method": false}, "notes_on_the_results": {"notes": ["Electrons, whose edge lies at the zone-boundary point k = (0, 1, 0.5): 13.8 mₑ along a, 14.0 along b and 150 normal to the ab plane, with a harmonic mean of 19.9. Their density-of-states mass, that of one band with both spins which would hold as many carriers as all their valleys do, is 12.8 mₑ. At the edge's own wavevector, the next band of its spin lies 0.06 eV higher. Among the states within 0.1 eV of the edge, that vertical distance falls to zero. The other spin's edge lies about 0.13 eV higher.", "The valence band comes within 0.02 eV of its top at the zone-boundary point k = (0, 1, 0.5) too.", "Holes, whose edge lies at the zone-boundary point k = (0, 1, 0): 4600 mₑ at 19° from a, 5200 along b and 9400 at 19° from the normal to the ab plane, with a harmonic mean of 5800. Their band comes within 0.02 eV of that edge at the zone-boundary point k = (0, 1, 0.5), where the gap counts as direct. Their density-of-states mass, that of one band with both spins which would hold as many carriers as all their valleys do, is 18.0 mₑ. At the edge's own wavevector, the next band of its spin lies 1.12 eV lower. Among the states within 0.1 eV of the edge, that vertical distance falls to about 0.82 eV. The other spin's edge lies about 0.79 eV lower.", "HSE06 puts the conduction bottom at zone-boundary point k = (0.5, 0.5, −0.5), so the electrons' masses may differ from these.", "HSE06 puts the valence top at Γ, so the holes' masses may differ from these.", "The gap of these bands, 1.06 eV, is well under HSE06's, 2.22, so their edges may be other states than the real ones, or have other shapes.", "The conduction band may be cerium's 4f, which r²SCAN misplaces.", "The remaining notes are on the crystal's structure and ground state.", "The magnetic order is undecided, since the lowest states are too close to rank with confidence. The spins lie 8.1 Å or more apart and hardly couple, so they would be paramagnetic at all but the lowest temperatures.", "Beside the open 4f shell of trivalent Ce, the gap in r²SCAN+rVV10 usually opens at the 4f levels, and one of this size was typically a third of HSE06's in our tests."], "on_the_method": {"known_error": "We have no test on magnets or on bands as narrow as its electrons' and holes', whose masses depend strongly on the functional, and whose real carriers often hop as small polarons."}}, "run_times": {"this_property": ["r²SCAN+rVV10 single point with band energies, 7 runs (12 atoms, 100 k-points, spin-polarised): from 57 s (bands at 60 k-points) to 6.2 min (bands at 320 k-points) on 16 vCPUs (Intel Xeon), summing to 22 min.", "BoltzTraP2, band interpolation and Boltzmann transport (12 atoms, 10 bands, 545 irreducible k-points): 19 s on 4 vCPUs (AMD EPYC).", "Together these used 5.8 vCPU-hours."]}}